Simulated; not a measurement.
{"material": "amorphous Hf₀.₉Si₀.₁O₂ on monolayer WS₂", "family": "amorphous insulators on monolayer channels", "design": {"channel": "WS2", "host": "Hf", "guest": "Si", "share": 0.1, "nitrogen": 0}, "what": "one cell of amorphous Hf₀.₉Si₀.₁O₂", "formula": "Hf30O66Si3", "method": "Quenched from the melt with the learned potential PET-MAD, which also gave the vibrations, and relaxed with its cell in r²SCAN (our DFT code). The gap with vibrations is from one snapshot, so its difference from the gap at rest is noisy. A gap is at Γ. It passes over one filled level for every 20 anions, and up to as many empty ones that are spread over fewer than ten atoms. The optical permittivity is from r²SCAN in VASP.", "check_against_measurements": {"summary": "This method failed its check, against 20 barriers for holes by photoemission on MoS₂ and WS₂ of one or more layers. A change of insulator was 1.31 eV off (root mean square), where 0.5 was allowed and predicting no change gives 1.28. The values were 1.0 eV off, and the worst, one each of TiO₂ and ZnO, 2.5 eV. Three changes of channel on silica were 0.95 eV off, against 0.57. Six conduction edges by internal photoemission were from 0.4 eV too low to 1.4 eV too high. These figures are from before hydrogen was tethered to the anions in the melt. The channel's gap, which the barrier for electrons subtracts, is unchecked, as are the density, the permittivity and the bonds.", "properties": {}}, "caveats": ["By our own rule, a cell is partly crystallised if its cations' strongest Bragg peak is over half a perfect crystal's. Glassy ones have 0.15 to 0.4 of it, and some lie between.", "The hybrid's gaps of these glasses can miss those of real films by about 2 eV either way. Silica's is 9.9 eV against a measured 8.9 (Afanas'ev and Stesmans, 2000)."], "quench_ps": 13.8, "partly_crystallised": false, "density_g_cm3": 8.204, "optical_permittivity_zz": 3.857, "gap_ev": {"r2scan": 4.918, "hse06": 6.011, "dielectric_dependent_pbe0": 6.853, "dielectric_dependent_pbe0_with_vibrations": 6.474}, "cations": {"Hf": {"anions_around": 6.233, "median_bond_angstrom": 2.09}, "Si": {"anions_around": 4.0, "median_bond_angstrom": 1.632}}, "largest_force_left_ev_angstrom": 0.034, "structure_from_learned_potential": {"lattice_angstrom": [[10.977, 0.0, 0.0], [0.0, 10.977, 0.0], [0.0, 0.0, 10.977]], "sites_fractional": [["Hf", 0.1891, 0.9568, 0.7292], ["Hf", 0.1772, 0.7934, 0.178], ["Hf", 0.1157, 0.2438, 0.6905], ["Hf", 0.3069, 0.5246, 0.0512], ["Hf", 0.1954, 0.5916, 0.398], ["O", 0.6656, 0.5731, 0.9309], ["O", 0.8857, 0.404, 0.8685], ["Hf", 0.8857, 0.6847, 0.2308], ["O", 0.8606, 0.5589, 0.6307], ["O", 0.7581, 0.3765, 0.4397], ["O", 0.3077, 0.7043, 0.3111], ["O", 0.9651, 0.1969, 0.7806], ["O", 0.92, 0.9544, 0.8604], ["Hf", 0.1094, 0.0821, 0.2697], ["O", 0.4961, 0.8849, 0.3399], ["O", 0.8574, 0.846, 0.3198], ["O", 0.4119, 0.6871, 0.7149], ["O", 0.8376, 0.6045, 0.4036], ["Si", 0.8945, 0.126, 0.496], ["O", 0.6342, 0.8169, 0.6237], ["O", 0.5354, 0.7803, 0.8883], ["O", 0.2737, 0.5424, 0.5602], ["Hf", 0.7883, 0.9925, 0.2288], ["O", 0.9997, 0.0452, 0.4305], ["Hf", 0.0851, 0.4615, 0.8579], ["O", 0.449, 0.0343, 0.6268], ["Hf", 0.2291, 0.6831, 0.6849], ["Hf", 0.7211, 0.6701, 0.5475], ["O", 0.4478, 0.543, 0.1846], ["O", 0.4471, 0.2019, 0.3409], ["O", 0.8785, 0.7057, 0.0508], ["O", 0.0591, 0.2555, 0.2744], ["O", 0.2036, 0.1015, 0.609], ["O", 0.8005, 0.1396, 0.381], ["O", 0.1918, 0.3059, 0.8475], ["Hf", 0.4388, 0.0284, 0.2461], ["Hf", 0.4772, 0.8674, 0.7119], ["O", 0.6001, 0.6237, 0.4083], ["O", 0.2899, 0.3035, 0.5759], ["O", 0.8152, 0.0601, 0.6007], ["Hf", 0.6371, 0.2275, 0.3857], ["O", 0.9491, 0.0469, 0.1677], ["O", 0.1645, 0.1175, 0.093], ["O", 0.3132, 0.9073, 0.1688], ["Hf", 0.0041, 0.8574, 0.4781], ["Hf", 0.3086, 0.1812, 0.9668], ["Hf", 0.571, 0.1605, 0.7311], ["O", 0.2253, 0.5664, 0.8295], ["Hf", 0.0531, 0.4202, 0.2163], ["O", 0.6567, 0.5777, 0.694], ["O", 0.526, 0.7879, 0.1152], ["Hf", 0.4122, 0.3761, 0.2565], ["O", 0.6236, 0.0825, 0.2564], ["O", 0.851, 0.8022, 0.569], ["O", 0.7949, 0.7603, 0.8347], ["O", 0.2972, 0.8491, 0.6259], ["O", 0.054, 0.4687, 0.4029], ["Hf", 0.7893, 0.9162, 0.7107], ["Hf", 0.6821, 0.7454, 0.0162], ["O", 0.1334, 0.7929, 0.8032], ["O", 0.3525, 0.9307, 0.8415], ["O", 0.6969, 0.6548, 0.1936], ["O", 0.5545, 0.2174, 0.5495], ["O", 0.4268, 0.4319, 0.4316], ["O", 0.427, 0.0538, 0.0551], ["Hf", 0.9245, 0.4336, 0.521], ["Si", 0.373, 0.4282, 0.5686], ["Hf", 0.8046, 0.5653, 0.8113], ["O", 0.1039, 0.8879, 0.3128], ["O", 0.2786, 0.0675, 0.358], ["O", 0.9611, 0.2493, 0.5433], ["O", 0.7398, 0.9078, 0.0832], ["O", 0.8761, 0.4828, 0.2096], ["O", 0.6037, 0.3569, 0.2549], ["O", 0.9814, 0.614, 0.8422], ["O", 0.2884, 0.7087, 0.0411], ["O", 0.1126, 0.7082, 0.5182], ["O", 0.6321, 0.9932, 0.775], ["Hf", 0.7108, 0.4988, 0.302], ["Hf", 0.0119, 0.066, 0.9866], ["Hf", 0.3999, 0.8653, 0.0029], ["Si", 0.8539, 0.2571, 0.8591], ["O", 0.0702, 0.6471, 0.2443], ["O", 0.4591, 0.4388, 0.684], ["O", 0.2374, 0.4635, 0.2552], ["O", 0.429, 0.4815, 0.939], ["O", 0.8802, 0.1945, 0.9903], ["O", 0.7202, 0.2441, 0.7992], ["Hf", 0.5109, 0.5673, 0.8078], ["Hf", 0.9776, 0.7853, 0.9103], ["O", 0.0726, 0.8721, 0.044], ["Hf", 0.4934, 0.7142, 0.2809], ["O", 0.4351, 0.1954, 0.8375], ["Hf", 0.3592, 0.1416, 0.5122], ["O", 0.0342, 0.9301, 0.6361], ["O", 0.1208, 0.4625, 0.0432], ["O", 0.3435, 0.3132, 0.0951], ["O", 0.1628, 0.0792, 0.8666], ["O", 0.0577, 0.418, 0.6695]]}, "structure_after_r2scan": {"lattice_angstrom": [[10.834, 0.167, -0.192], [0.167, 11.269, 0.18], [-0.192, 0.18, 10.776]], "sites_fractional": [["Hf", 0.1855, 0.9549, 0.718], ["Hf", 0.1812, 0.7885, 0.1838], ["Hf", 0.1136, 0.2313, 0.6975], ["Hf", 0.3014, 0.5315, 0.0433], ["Hf", 0.2059, 0.5761, 0.4035], ["O", 0.663, 0.5947, 0.9277], ["O", 0.8804, 0.4127, 0.8725], ["Hf", 0.8867, 0.6778, 0.2334], ["O", 0.8669, 0.5632, 0.6351], ["O", 0.7599, 0.3768, 0.4506], ["O", 0.3108, 0.6951, 0.3205], ["O", 0.9547, 0.2033, 0.796], ["O", 0.9178, 0.9583, 0.8556], ["Hf", 0.1142, 0.0731, 0.2569], ["O", 0.5049, 0.868, 0.3392], ["O", 0.8692, 0.8406, 0.3119], ["O", 0.4195, 0.6887, 0.7447], ["O", 0.8404, 0.5954, 0.4059], ["Si", 0.902, 0.1348, 0.4757], ["O", 0.6302, 0.8154, 0.618], ["O", 0.5485, 0.8332, 0.8938], ["O", 0.2639, 0.5352, 0.5887], ["Hf", 0.7959, 0.9941, 0.2306], ["O", 0.9975, 0.0407, 0.4154], ["Hf", 0.0828, 0.4588, 0.8571], ["O", 0.4429, 0.035, 0.6264], ["Hf", 0.2347, 0.6856, 0.6924], ["Hf", 0.7218, 0.6709, 0.5446], ["O", 0.4509, 0.5375, 0.1904], ["O", 0.4454, 0.2024, 0.3415], ["O", 0.8751, 0.7179, 0.0511], ["O", 0.0791, 0.2472, 0.2708], ["O", 0.1934, 0.0981, 0.596], ["O", 0.8184, 0.1698, 0.3495], ["O", 0.1935, 0.3044, 0.8564], ["Hf", 0.4424, 0.0185, 0.2568], ["Hf", 0.4849, 0.8722, 0.7137], ["O", 0.5999, 0.6091, 0.4113], ["O", 0.2823, 0.296, 0.5943], ["O", 0.8044, 0.0719, 0.567], ["Hf", 0.6418, 0.2206, 0.393], ["O", 0.9519, 0.0425, 0.1542], ["O", 0.163, 0.1146, 0.0755], ["O", 0.3135, 0.9044, 0.1749], ["Hf", 0.0075, 0.8533, 0.4698], ["Hf", 0.3082, 0.1872, 0.9695], ["Hf", 0.5727, 0.1639, 0.7331], ["O", 0.2272, 0.5617, 0.8433], ["Hf", 0.0563, 0.411, 0.2176], ["O", 0.6568, 0.5786, 0.6906], ["O", 0.5202, 0.773, 0.1097], ["Hf", 0.4091, 0.3733, 0.2561], ["O", 0.6271, 0.0696, 0.2856], ["O", 0.847, 0.8036, 0.5495], ["O", 0.8044, 0.7681, 0.8167], ["O", 0.2996, 0.8447, 0.6242], ["O", 0.0622, 0.4595, 0.4064], ["Hf", 0.8024, 0.9219, 0.6885], ["Hf", 0.6798, 0.7591, 0.0174], ["O", 0.1317, 0.7928, 0.7964], ["O", 0.3391, 0.9317, 0.839], ["O", 0.698, 0.6543, 0.1975], ["O", 0.5469, 0.221, 0.5525], ["O", 0.38, 0.4369, 0.4337], ["O", 0.4293, 0.0497, 0.0645], ["Hf", 0.9266, 0.4355, 0.525], ["Si", 0.3583, 0.4186, 0.5821], ["Hf", 0.8081, 0.5805, 0.8144], ["O", 0.1138, 0.8883, 0.3148], ["O", 0.2847, 0.061, 0.3575], ["O", 0.9712, 0.2446, 0.5408], ["O", 0.7274, 0.9164, 0.0914], ["O", 0.8776, 0.4798, 0.2102], ["O", 0.6022, 0.353, 0.2658], ["O", 0.9876, 0.6163, 0.8574], ["O", 0.2875, 0.7102, 0.0439], ["O", 0.1192, 0.7053, 0.5179], ["O", 0.649, 0.0028, 0.756], ["Hf", 0.7114, 0.4924, 0.3018], ["Hf", 0.0018, 0.0777, 0.9683], ["Hf", 0.3966, 0.8751, 0.0051], ["Si", 0.8427, 0.2725, 0.867], ["O", 0.073, 0.6492, 0.2518], ["O", 0.4661, 0.4231, 0.6849], ["O", 0.2356, 0.4693, 0.2428], ["O", 0.4389, 0.4808, 0.951], ["O", 0.8664, 0.2033, 0.9997], ["O", 0.7082, 0.2635, 0.8009], ["Hf", 0.515, 0.547, 0.8061], ["Hf", 0.9816, 0.7899, 0.9097], ["O", 0.079, 0.8709, 0.0416], ["Hf", 0.4933, 0.7038, 0.2794], ["O", 0.4346, 0.186, 0.8401], ["Hf", 0.3537, 0.1451, 0.5112], ["O", 0.0134, 0.9316, 0.6331], ["O", 0.1156, 0.4551, 0.0429], ["O", 0.344, 0.3104, 0.0956], ["O", 0.1521, 0.0871, 0.8386], ["O", 0.0515, 0.4066, 0.6761]]}, "run_times": ["r²SCAN and HSE06 on the channel in our DFT code, 2 runs (3 to 12 atoms): 22 to 28 s each on 16 vCPUs (AMD EPYC, Intel Xeon).", "melt, quench and vibrations of the glass with PET-MAD, 6 runs (99 atoms): 1,576 to 2,757 s each on 4 vCPUs (AMD EPYC).", "r²SCAN relaxation of the glass in our DFT code, 6 runs (99 atoms): 158 to 299 s each on 16 vCPUs (AMD EPYC, Intel Xeon).", "levels of the glass in our DFT code, once with HSE06 and twice with dielectric-dependent PBE0, 6 runs (99 atoms): 419 to 753 s each on 16 vCPUs (AMD EPYC, Intel Xeon).", "melt and quench of the film with PET-MAD, 16 runs (123 atoms): 737 to 2,348 s each on 4 vCPUs (AMD EPYC, Intel Xeon).", "relaxation of the sheet on the film with PET-MAD and D3, 16 runs (159 atoms): 462 to 826 s each on 4 vCPUs (AMD EPYC).", "r²SCAN+rVV10 relaxation of the stack in our DFT code, 16 runs (159 atoms): 73 to 195 s each on 16 vCPUs (AMD EPYC, Intel Xeon)."]}